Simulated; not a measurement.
{"formula": "HoIr", "space_group": "Pm-3m", "property": "orbital make-up of the electronic states", "method": {"name": "r²SCAN, with Löwdin's projections of the states", "program": "our DFT code", "known_error": "In our tests on 61 crystals, our DFT code and VASP agreed within 0.05 eV on a centre and 1 point on a share nine times in ten, but another choice of orbitals often changes a share by 10 to 60% of itself, and typically moves a centre by 0.1 eV, or by 0.3 for an early metal's d and 0.7 for a metal's p."}, "notes": ["Our DFT code projects the states on free atoms' orbitals, made orthogonal by Löwdin's method, and our own script averages over energy, so counts and shares are approximate.", "A shell's centre is the mean energy of the middle 80% of its filled states, over all its element's atoms, and its marks are the means around their 10% and 90% points. Its count includes its share of the bonds, so a formally empty shell has one too.", "Energies are from the Fermi level, and states are counted down to −12 eV, or −17 for Ho 5d. A shell may have gaps between its marks, so its centre is a mean and needn't be a level. Weight in a distant band can pull a mark far out, and the centre too.", "Densities of states are of both spins, and are converged to about 5%, except beside narrow peaks and in dips. Those at the Fermi level are averaged over about 0.1 eV, so beside a steep edge they take in its tail.", "The rest of the states lies in shells that aren't named, such as most elements' outer s, or in no orbital, as between the atoms. Most metals' empty p shells aren't projected on, so their neighbours' counts and shares take in part of that weight.", "The d shell of Ho is wide enough to take in part of the neighbours' states, so its weight in the filled states and at the Fermi level can be too high.", "These states are calculated without spin–orbit coupling, which would split Ir 5d.", "The remaining notes are on the crystal's structure and ground state.", "Ho is calculated as trivalent, with its 4f electrons held in the core, so their moment and levels are left out. Its PAW file is pslibrary's, regenerated with an added f projector that was set by agreement with VASP.", "The ground state's values with spin–orbit coupling are our DFT code's without it, plus the changes that VASP finds in r²SCAN, since our DFT code can't add it with our PAW files that hold 4f electrons in the core."], "caution": "The crystal's structure or ground state is in some doubt; see the notes after the results.", "structure": {"cell": {"a": 3.387}, "sites": [["Ho", "1a", 0, 0, 0], ["Ir", "1b", 0.5, 0.5, 0.5]], "relaxed_in": "r²SCAN", "starting_structure": "a measured one from the Crystallography Open Database"}, "values": {"filled_shells": {"Ho 5d": {"electrons_per_atom": 2.2, "centre_eV": -3.09, "lower_mark_eV": -4.8, "upper_mark_eV": -1.1}, "Ir 5d": {"electrons_per_atom": 8.1, "centre_eV": -2.73, "lower_mark_eV": -4.0, "upper_mark_eV": -1.5}}, "states_at_the_fermi_level_per_eV_per_atom": 0.27, "shares_at_the_fermi_level_percent": {"Ir 5d": 63, "Ho 5d": 22, "the rest": 16}, "states_at_the_fermi_level_per_eV_per_atom_of_its_element": {"Ho 5d": 0.12, "Ir 5d": 0.34}}, "ground_state": {"method": "r²SCAN", "program": "our DFT code", "energy_above_hull_meV_per_atom": 0, "magnetic_order_without_4f_moments": "antiferromagnetic", "kind_of_order_is_decided_in_this_method": false}, "notes_on_the_results": {"notes": ["Within 1.5 eV of the Fermi level the density of states, per eV and atom and averaged over about 0.1 eV, is highest (0.75) at the lower end of that range. Within 1.5 eV of the Fermi level it is lowest (0.13) at −0.15 eV.", "The remaining notes are on the crystal's structure and ground state.", "The magnetic order is undecided, since the lowest states are too close to rank with confidence. DFT often gives a metal weak moments, outside its 4f shells, that the real one lacks, so this one's may not be real.", "In its magnetic order, a distortion strains the crystal by up to 1.0%, which is averaged out in the structure that is given."]}, "run_times": {"this_property": ["Our DFT code, r²SCAN single point with density of states (4 atoms, 600 k-points, 3,610-point k-mesh for the density of states, spin-polarised): 26 s on 4 vCPUs (AMD EPYC).", "Our DFT code, r²SCAN single point with density of states (4 atoms, 2,048 k-points, 3,610-point k-mesh for the density of states, spin-polarised): 18 s on 16 vCPUs (AMD EPYC).", "Together these used 6.5 vCPU-minutes."]}}